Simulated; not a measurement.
{"formula": "Cs6AuI2Br3", "space_group": "C2/m", "property": "electric field gradients and quadrupole couplings", "method": {"name": "r²SCAN+rVV10", "program": "dft", "known_error": "These runs use's own PAW data, which differ from the ground state's."}, "notes": ["The gradients are for atoms at rest. Vzz is the tensor's principal value of largest size. A coupling is the size of eQVzz/h, for the isotope's tabulated quadrupole moment Q (Stone, IAEA, INDC(NDS)-0833, 2021). A site's number counts its element's sites in the structure's order.", "Spin–orbit coupling is left out, which can move the gradients at and beside Au and I. In our tests it moved some heavy elements' by next to nothing, and Bi's in Bi₂Se₃ by over half.", "The remaining notes are on the crystal's structure and ground state.", "In our tests on compounds of Rh, Ir, Pd, Pt or Au with oxygen or a halogen, the gap in r²SCAN+rVV10 was typically 30 to 50% narrower than HSE06's, which may itself be too wide."], "caution": "Some of these results are doubtful; see the notes after them.", "values": {"sites": {"Cs1": {"Vzz_1e21_V_per_m2": 0.57, "asymmetry": 0.83, "isotope": "133Cs", "quadrupole_coupling_size_MHz": 0.047, "highest_NQR_line_MHz": 0.009}, "Cs2": {"Vzz_1e21_V_per_m2": 2.33, "asymmetry": 0.08, "isotope": "133Cs", "quadrupole_coupling_size_MHz": 0.193, "highest_NQR_line_MHz": 0.041}, "Cs3": {"Vzz_1e21_V_per_m2": -2.18, "asymmetry": 0.06, "isotope": "133Cs", "quadrupole_coupling_size_MHz": 0.181, "highest_NQR_line_MHz": 0.039}, "Au": {"Vzz_1e21_V_per_m2": 1.16, "asymmetry": 0.98, "isotope": "197Au", "quadrupole_coupling_size_MHz": 15.4, "highest_NQR_line_MHz": 8.84}, "I": {"Vzz_1e21_V_per_m2": -0.94, "asymmetry": 0.98, "isotope": "127I", "quadrupole_coupling_size_MHz": 15.7, "highest_NQR_line_MHz": 4.17}, "Br1": {"Vzz_1e21_V_per_m2": -1.44, "asymmetry": 0.23, "isotope": "79Br", "quadrupole_coupling_size_MHz": 10.7, "highest_NQR_line_MHz": 5.42}, "Br2": {"Vzz_1e21_V_per_m2": -0.69, "asymmetry": 0.8, "isotope": "79Br", "quadrupole_coupling_size_MHz": 5.18, "highest_NQR_line_MHz": 2.85}}}, "structure": {"cell": {"a": 22.712, "b": 5.204, "c": 10.433, "beta": 103.49}, "sites": [["Cs", "4i", 0.1627, 0, 0.5943], ["Cs", "4i", 0.1654, 0, 0.0703], ["Cs", "4i", 0.4949, 0, 0.2468], ["Au", "2a", 0, 0, 0], ["I", "4i", 0.3344, 0, 0.6676], ["Br", "2c", 0, 0, 0.5], ["Br", "4i", 0.3311, 0, 0.1645]], "relaxed_in": "r²SCAN+rVV10", "starting_structure": "a calculated one from the Alexandria database"}, "ground_state": {"method": "r²SCAN+rVV10", "program": "dft", "energy_above_hull_meV_per_atom": 59, "magnetic_order": "none"}, "notes_on_the_results": {"notes": ["By Löwdin's projections in the DFT code, Au's d orbitals hold 9.85 electrons, and dxy + dx²−y² − (dxz + dyz)/2 − dz² is 0.00, with z along the axis of Vzz. These counts move charge from anions to cations, so they compare only between sites with like neighbours, and to about 0.03 electron. A positive imbalance makes Vzz more positive, but uneven p orbitals, which aren't counted, often outweigh it.", "The gradient at Au is less sure than the known error says. Those of linear gold(I) were 11 to 38% too small, and those of square-planar gold(III) up to 1.9 mm/s off, most of all where the measured one is near zero.", "Where the asymmetry is near 1, Vzz's sign and axis say little."]}, "run_times": {"this_property": ["r²SCAN+rVV10 single point with electric field gradients (12 atoms, 80 k-points): 39 s on 4 vCPUs (Intel Xeon).", "r²SCAN+rVV10 single point (12 atoms, 80 k-points): 22 s on 16 vCPUs (Intel Xeon).", "Together these used 8.5 vCPU-minutes."]}}